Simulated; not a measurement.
{"formula": "Ru", "space_group": "P6_3/mmc", "property": "the elastic constants, and the bulk, shear and Young's moduli", "method": {"name": "small strains, starting from the crystal as relaxed in optB88-vdW", "program": "VASP 6.6.1", "run_in": "optB88-vdW", "as_run": ["VASP strained the relaxed crystal, in optB88-vdW."], "in_general": "The cell is strained slightly along each independent direction, its atoms are relaxed, and the elastic constants are read from the stresses, in the ground state's own method and magnetic order. The moduli are Hill's means for a dense polycrystal at 0 K. They say how a perfect crystal gives at first, and nothing of when it yields or breaks. Our DFT code, VASP or ABINIT gives the forces and stresses, and our own scripts fit the constants to them. Outside our DFT code they also relax the atoms, and they correct VASP's stress for its cutoff."}, "notes": ["VASP strained the relaxed crystal, in optB88-vdW."], "values": {"bulk_modulus_in_GPa": 313, "shear_modulus_in_GPa": 191, "Young's_modulus_in_GPa": 476}, "structure": {"cell": {"a": 2.724, "c": 4.295}, "sites": [["Ru", "2c", "1/3", "2/3", 0.25]], "relaxed_in": "optB88-vdW", "starting_structure": "a measured one from the Crystallography Open Database"}, "notes_on_the_results": {"notes": ["Elastic constants in GPa (atoms relaxed under strains of about 2%, x along a and y in the plane of a and b): C₁₁ = 560, C₁₂ = 184, C₁₃ = 174, C₃₃ = 632, C₄₄ = 181.", "A polycrystal, by Hill's mean: bulk modulus 313 GPa, shear modulus 191 GPa, Young's modulus 476 GPa, Poisson's ratio 0.25."]}, "run_times": {"this_calculation": ["The learned potential PET-OMat, finite-difference Hessian to precondition DFT's relaxation, 4 runs (2 atoms): 1 to 12 s each on 4 vCPUs (AMD EPYC), summing to 26 s.", "VASP, optB88-vdW relaxation in a fixed cell for the elastic constants, 4 runs (2 atoms, 17,100 k-points): from 48 s (1 step) to 10 min (2 steps) on 16 vCPUs, summing to 21 min.", "Together these used 5.5 vCPU-hours."]}}